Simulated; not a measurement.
{"formula": "LaGe2", "space_group": "I4_1/amd", "property": "pair of antisites", "of": {"defect": "Ge and La on each other's sites", "ends_as": "another defect, in which an exchanged atom lies far from the site that it was given", "charge": 0}, "method": {"name": "r²SCAN supercell, relaxed in a fixed cell", "program": "dft", "known_error": "It wasn't checked against measurement; in our tests larger cells changed it by up to 0.52 eV, and may change it by more where the two atoms aren't neighbours or leave their sites."}, "notes": ["Two nearby atoms of unlike elements, from among Ge and La, were exchanged in a supercell of 54 atoms that repeats every 12.0 Å, and all atoms were relaxed in the fixed cell."], "values": {"energy_to_exchange_two_nearby_atoms_eV": 4.88}, "structure": {"origin_choice": 2, "cell": {"a": 4.322, "c": 15.504}, "sites": [["La", "4a", 0, 0.75, 0.125], ["Ge", "8e", 0, 0.25, 0.2932]], "relaxed_in": "r²SCAN", "starting_structure": "a calculated one from the Materials Project"}, "ground_state": {"method": "r²SCAN", "program": "dft", "energy_above_hull_meV_per_atom": 16, "magnetic_order": "none"}, "notes_on_the_results": {"notes": ["The cheapest pair that stays exchanged is Ge–La (5.49 Å), whose exchange takes 4.88 eV.", "The exchanged La ends 1.6 Å from the site that it was given, so the energy is that of what the swap turns into, and not of a plain pair of antisites. The distances that shorten by 0.4 Å or more, to under 3.6 Å, are 1 Ge–La from 4.32 to 3.08 Å, 1 Ge–La from 4.44 to 3.17 Å, 1 Ge–La from 4.32 to 3.31 Å, 2 Ge–Ge from 3.35 to 2.62 Å, 1 Ge–La from 4.44 to 3.58 Å, 1 Ge–La from 5.01 to 3.59 Å and 5 more, which may include new bonds. In all, 2 Ge and 1 La move by 1.2 to 1.9 Å.", "A learned potential (PET-OMat) gave DFT its first guess. It also pushed the atoms around this pair to look for other minima, and the lowest that it reached in that way led DFT to a higher form. Also relaxed: Ge–La (5.49 Å) from a pushed guess, 0.37 eV higher. That comparison is only on the relaxation's coarser k-points. Ge–La (3.31 Å) and Ge–La (3.39 Å) don't count, since on relaxing one of the two atoms goes back to its own site. But the exchange of Ge–La (3.39 Å) then leaves another defect, with an atom of Ge 2.5 Å from the nearest Ge site. That takes only about 2.3 eV, on the relaxation's k-points and with no further check, so the crystal may disorder more easily than its swap suggests. A further pair was relaxed only with that potential, which puts Ge–La (5.58 Å) higher, though it can misrank them."]}, "run_times": {"this_property": ["The learned potential PET-OMat, relaxations of a supercell with an antisite pair, 2 runs (54 atoms, 2 defect positions): 31 to 66 s each on 16 vCPUs (AMD EPYC).", "r²SCAN relaxation in a fixed cell, 5 runs (54 atoms, 16 k-points): from 94 s (6 steps) to 8.2 min (26 steps) on 16 vCPUs, summing to 16 min.", "r²SCAN single point, 2 runs (6 atoms): 6 s (144 k-points) and 15 s (1,125 k-points) on 4 vCPUs (AMD EPYC).", "r²SCAN single point (54 atoms, 5×5×5 k-mesh): 5.3 min on 16 vCPUs (AMD EPYC).", "Together these used 6.1 vCPU-hours.", "Its runs, timed or not, include those on the perfect crystal."]}}